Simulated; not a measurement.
{"formula": "SrAg2HfF8", "space_group": "Pmmm", "property": "orbital make-up of the electronic states", "method": {"name": "r²SCAN, with Löwdin's projections of the states", "program": "our DFT code", "known_error": "In our tests on 61 crystals, our DFT code and VASP agreed within 0.05 eV on a centre and 1 point on a share nine times in ten, but another choice of orbitals often changes a share by 10 to 60% of itself, and typically moves a centre by 0.1 eV, or by 0.3 for an early metal's d and 0.7 for a metal's p."}, "notes": ["Our DFT code projects the states on free atoms' orbitals, made orthogonal by Löwdin's method, and our own script averages over energy, so counts and shares are approximate.", "A shell's centre is the mean energy of the middle 80% of its filled states, over all its element's atoms, and its marks are the means around their 10% and 90% points. Its count includes its share of the bonds, so a formally empty shell has one too.", "What a shell has below the lowest energy that is counted, as in the 2s bands of N, O and F, is left out, so its count can be short.", "Energies are from the valence-band top, and states are counted down to −12 eV. A shell may have gaps between its marks, so its centre is a mean and needn't be a level. Weight in a distant band can pull a mark far out, and the centre too.", "The shares of the highest filled and the lowest empty state are means over any states that are degenerate with them. Those within 0.3 eV can differ, since a flatter band nearby can outweigh that state.", "The empty d shell of Sr is projected on for the shares, and not for the counts.", "The d shell of Sr is wide enough to take in part of the neighbours' states, so its weight in the filled states can be too high.", "These states are calculated without spin–orbit coupling, which would split Hf 5d.", "The remaining notes are on the crystal's structure and ground state.", "r²SCAN puts Cu's and Ag's filled d levels too high, so such a compound's gap is typically 1 to 2 eV too narrow, and can close."], "caution": "Some of these results are doubtful; see the notes after them.", "structure": {"cell": {"a": 3.805, "b": 5.875, "c": 7.804}, "sites": [["Ag", "2q", 0, 0, 0.2442], ["Sr", "1f", 0.5, 0.5, 0], ["Hf", "1h", 0.5, 0.5, 0.5], ["F", "2m", 0, 0.251, 0], ["F", "2n", 0, 0.3059, 0.5], ["F", "4v", 0.5, 0.2862, 0.2919]], "relaxed_in": "r²SCAN", "starting_structure": "a calculated one from the Alexandria database"}, "values": {"filled_shells": {"Ag 4d": {"electrons_per_atom": 10.0, "centre_eV": -0.67, "lower_mark_eV": -2.2, "upper_mark_eV": -0.3}, "Hf 5d": {"electrons_per_atom": 1.4, "centre_eV": -5.73, "lower_mark_eV": -6.3, "upper_mark_eV": -3.9}, "F 2p": {"electrons_per_atom": 5.6, "centre_eV": -4.14, "lower_mark_eV": -5.9, "upper_mark_eV": -2.7}}, "shares_within_0.3_eV_of_the_valence_band_top_percent": {"Ag 4d": 80, "F 2p": 19, "the rest": 1}, "shares_within_0.3_eV_of_the_conduction_band_bottom_percent": {"F 2p": 3, "Hf 5d": 2, "the rest": 94}, "shares_of_the_highest_filled_state_percent": {"Ag 4d": 77, "F 2p": 23}, "shares_of_the_lowest_empty_state_percent": {"F 2p": 2, "Hf 5d": 1, "the rest": 97}}, "ground_state": {"method": "r²SCAN", "program": "our DFT code", "energy_above_hull_meV_per_atom": 74, "magnetic_order": "none"}, "notes_on_the_results": {"notes": ["The rest of the states lies in shells that aren't named, such as most elements' outer s, or in no orbital, as between the atoms. At the conduction-band bottom it is so large that the named shells are a poor description. Most metals' empty p shells aren't projected on, so their neighbours' counts and shares take in part of that weight."]}, "run_times": {"this_property": ["Our DFT code, r²SCAN single point with density of states, 2 runs (12 atoms, 140 k-points, 1,050-point k-mesh for the density of states): 15 s each on 16 vCPUs (AMD EPYC).", "Of these, the runs added for the analysis of the shells (methods run: r²SCAN) used 4.0 vCPU-minutes.", "Of these, the runs added for the analysis of the band edges (methods run: r²SCAN) used 4.0 vCPU-minutes.", "A calculation may also rest on runs that weren't added for it."]}}